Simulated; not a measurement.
{"step": "CH3CHCH2* → CH3CCH2* + H*", "face": "RuAl(100)", "about": "Part of a network of reactions for the thermal atomic layer deposition of RuAl on itself. The slab was cut from the crystal at rev-vdW-DF2's lattice (a = 2.993 Å), and is 8.8 Å thick, with its lowest 57% of atoms held and Al outermost. In rev-vdW-DF2 it had the lowest surface energy of 8 endings of 5 low-index faces that aren't polar, each in its smallest cell, at chemical potentials midway between those of the film's equilibria with its two neighbouring solids. In rev-vdW-DF2's tests of this slab with Cl, CO and an adatom, a finer k-mesh than the energies' moved an energy of adsorption by up to 0.02 eV (0.9%), a wider cell (where the site was the same) by 0.02 eV (0.9%), and more held layers by 0.02 eV (1.2%), where the percentages are of those energies' mean size.", "method": "Plane-wave PAW DFT in our DFT code. rev-vdW-DF2 made the structures and vibrations, from starts that learned potentials proposed, and r²SCAN+rVV10, optB88-vdW and RPBE are single points on those structures. optB88-vdW is close kin to rev-vdW-DF2, so their agreement shows little, and RPBE has no dispersion, so it binds large fragments too weakly. A star marks what is adsorbed. Each fragment is alone in its cell on a clean face, where a film that grows is crowded and rough. Energies are electronic, with no zero-point energy unless they say so. The slab is Al48Ru36, with its lowest 48 atoms held, in a cell of 1.07 nm² by 25 Å, with a dipole correction. Its k-mesh is 2×2 shifted for structures and 3×3 for energies, which are extrapolated from a Gaussian smearing of 0.2 eV. Each energy had a search for lower electronic states. rev-vdW-DF2's also tested for a magnet, and the other methods have spin only where it found one. Wavenumbers are with the slab held still, so by the reduced mass the stretch of a bond to one of its atoms is too low, by up to about half where that atom is much the lighter. Reactants and products are each at their lowest found, and apart, from runs that aren't among those timed here. Free molecules and solids were relaxed in rev-vdW-DF2 too, in cells and meshes of their own, and each method has one cutoff for them and the slab. Atoms count as bonded within 1.22 times the sum of their covalent radii plus 0.1 Å, and hollows of different stacking aren't told apart.", "search": "The learned potential PET-MAD began 18 scans and 40 guesses with the bonds half made, and refined the lowest, which it also tried at 24 other places. Another learned potential climbed from 32 copies of the lowest tops. DFT tried 1 of the lowest paths, and a lower one may exist. Moves between sites and conformers are taken to be faster than the step. One calculator jumped between all these structures, which is the likely cause of any warning on its trajectory's energy.", "known_errors": ["Against 15 barriers of small molecules on Ru, Rh, Ir and NiAl, derived from measurements (three are those of functionals that match molecular beams, one of them RPBE), the mean absolute error was 0.41 eV (46% of the mean size) in rev-vdW-DF2, 0.50 (55%) in r²SCAN+rVV10, 0.35 (39%) in optB88-vdW and 0.16 (18%) in RPBE. On average rev-vdW-DF2 put the 7 from the gas 0.56 eV (77%) too low, the 5 splittings on the surface 0.29 eV (31%) too low and the 3 recombinations 0.28 eV (22%) too high. In rev-vdW-DF2, 29 differences between them of over 0.2 eV (0.87 on average) were 58% off, and 86% had the right sign. So rev-vdW-DF2 missed our pass mark (0.2 eV and 25%, with differences under 50% off and 85% right in sign). RPBE met it. Trends between faces are barely tested. No measured case had a halogen, a precursor or a large ligand, or was on Mo or a silicide.", "A random 162 steps were searched again on PET-MAD alone, about three times as hard and from another seed. In rev-vdW-DF2 its top was over 0.1 eV lower (about 14% of a typical barrier) in 24, and that much higher in 11. Only 10 of the lower ones were converged saddles that lead to the products, and those were at most 0.5 eV lower.", "As a test of the program alone, VASP made r²SCAN+rVV10 single points on the same structures for 1099 steps of smaller fragments without spin. Its barriers differed from our DFT code's by a mean 0.004 eV (0.6% of their mean size), and by at most 0.03."], "outcome": "The top is a saddle that was converged on DFT's forces, with a negative curvature along its mode. DFT relaxations from its two sides gave the structures before and after it. Those could stop at 0.05 eV/Å, so either may be a shelf and no true minimum.", "top_above_the_reactants_eV": {"rev-vdW-DF2": 1.01, "r²SCAN+rVV10": 0.89, "optB88-vdW": 1.11, "RPBE": 1.18, "range": "0.29 eV, 28% of their mean size (0.22 eV without RPBE)"}, "top_above_the_free_molecule_eV": {"rev-vdW-DF2": 0.15, "r²SCAN+rVV10": 0.17, "optB88-vdW": 0.16, "RPBE": 0.94, "range": "0.79 eV, 223% of their mean size (0.02 eV without RPBE)", "signs": "agree"}, "reaction_energy_eV": {"rev-vdW-DF2": 0.47, "r²SCAN+rVV10": 0.53, "optB88-vdW": 0.41, "RPBE": 0.36, "range": "0.17 eV, 38% of their mean size (0.12 eV without RPBE)", "signs": "agree"}, "rates": {"about": "By transition-state theory, at kT/h over the highest in free energy of the top and the two sides, with no tunnelling, diffusion or count of equivalent paths. Where two fragments meet, a constant is per site, and is to be multiplied by both coverages. The adsorbate's atoms vibrate harmonically on a rigid slab, with imaginary modes and those under 50 cm⁻¹ raised to that, which understates the entropy of what is loosely bound.", "°C": [200, 300, 400], "forward": {"rev-vdW-DF2_zero_point_change_to_the_top_eV": -0.15, "rev-vdW-DF2_prefactor_over_the_top_at_300_°C_per_s": "2.1e+12", "log10_rate_constant_per_s": {"rev-vdW-DF2": [3.1, 4.7, 5.9], "r²SCAN+rVV10": [4.4, 5.8, 6.8], "optB88-vdW": [2.0, 3.8, 5.2], "RPBE": [1.3, 3.3, 4.7], "range": [3.1, 2.5, 2.1], "range_without_RPBE": [2.4, 2.0, 1.6]}}, "backward": {"rev-vdW-DF2_zero_point_change_to_the_top_eV": -0.04, "rev-vdW-DF2_prefactor_over_the_top_at_300_°C_per_s": "3.7e+11", "log10_rate_constant_per_s": {"rev-vdW-DF2": [6.3, 7.2, 7.9], "r²SCAN+rVV10": [8.2, 8.7, 9.2], "optB88-vdW": [4.5, 5.8, 6.6], "RPBE": [3.3, 4.8, 5.8], "range": [4.9, 3.9, 3.4], "range_without_RPBE": [3.7, 2.9, 2.6]}}, "from_the_gas": {"about": "Of an ideal gas that is trapped at every collision, and then either leaves or takes this step, on 15 sites a nm².", "collisions_per_site_and_s_at_10_Pa": [12000.0, 11000.0, 10000.0], "log10_chance_per_collision": {"rev-vdW-DF2": [-5.2, -5.1, -4.9], "r²SCAN+rVV10": [-5.4, -5.3, -5.1], "optB88-vdW": [-5.3, -5.2, -5.0], "RPBE": [-13.6, -12.0, -10.9], "range": [8.4, 6.9, 6.0], "range_without_RPBE": [0.2, 0.2, 0.2]}}}, "in_rev-vdW-DF2": {"apart": {"CH3CHCH2*": "C to 1 Al (×2)", "CH3CCH2*": "C to 1 Al", "H*": "H to 1 Al"}, "along_the_path": {"before": {"eV_against_the_top_on_the_structures_mesh": -0.99, "parting_C4–H5_Å": 1.11, "bonded": "C to 1 Al (×2)"}, "top": {"eV_against_the_top_on_the_structures_mesh": 0.0, "parting_C4–H5_Å": 1.46, "bonded": "C to 1 Al (×2); H to 1 Al and 1 Ru"}, "after": {"eV_against_the_top_on_the_structures_mesh": -0.44, "parting_C4–H5_Å": 2.67, "bonded": "C to 1 Al; H to 1 Ru"}}, "at_the_top": {"bonds_to_the_slab_Å": {"C1–Al(s)": [2.07], "C4–Al(s)": [2.03], "H5–Ru(s)": [1.85], "H5–Al(s)": [2.02]}, "own_bonds_Å": {"C1–H2": 1.1, "C1–H3": 1.1, "C1–C4": 1.47, "C4–C6": 1.51, "C6–H7": 1.1, "C6–H8": 1.11, "C6–H9": 1.11}, "bader_charge_e": -1.47, "bader_charges_e": {"C1": -0.56, "H2": -0.01, "H3": -0.02, "C4": -0.6, "H5": -0.21, "C6": 0.01, "H7": 0.02, "H8": -0.07, "H9": -0.01}, "work_function_eV": {"clean": 3.36, "with_it": 3.48}, "d_band_centre_of_the_bonded_atoms_when_clean_eV": -1.24, "largest_move_of_a_slab_atom_Å": 0.25, "wavenumbers_cm-1": "568i 117 137 217 254 260 400 438 508 672 863 893 905 975 1007 1081 1139 1192 1332 1385 1393 1416 2801 2900 2924 2950 2981", "structure_Å": "C1 0.00 0.00 2.16; H2 -0.95 0.52 2.39; H3 0.75 0.22 2.94; C4 -0.15 -1.42 1.82; H5 0.67 -1.59 0.63; C6 0.57 -2.39 2.72; H7 -0.02 -2.53 3.64; H8 0.68 -3.41 2.28; H9 1.58 -2.04 3.03; Al(s) 0.42 0.61 0.23; Al(s) -1.28 -1.94 0.22; Ru(s) 0.86 -1.55 -1.21"}}, "notes": ["No barrier was sought between the gas and its adsorbed state."], "run_times": ["a search for a fragment's poses with the learned potential PET-MAD (93 atoms): 511 s on 16 vCPUs (AMD EPYC).", "a search for a step's saddles with the learned potential PET-MAD (93 atoms): 930 s on 16 vCPUs (AMD EPYC).", "rev-vdW-DF2 search for a saddle and its ends in our DFT code, with the learned potential PET-MAD choosing the steps (93 atoms): 669 s on 16 vCPUs (AMD EPYC).", "rev-vdW-DF2 relaxation of a slab in our DFT code (84 atoms): 28 s on 16 vCPUs (AMD EPYC).", "rev-vdW-DF2 single point on a slab in our DFT code, with a search for lower electronic states, 3 runs (84 to 93 atoms): 19 to 269 s each on 16 vCPUs (AMD EPYC).", "r²SCAN+rVV10 single point on a slab in our DFT code, with a search for lower electronic states, 2 runs (84 to 93 atoms): 89 to 185 s each on 16 vCPUs (AMD EPYC).", "optB88-vdW single point on a slab in our DFT code, with a search for lower electronic states, 2 runs (84 to 93 atoms): 42 to 63 s each on 16 vCPUs (AMD EPYC).", "RPBE single point on a slab in our DFT code, with a search for lower electronic states, 2 runs (84 to 93 atoms): 21 to 44 s each on 16 vCPUs (AMD EPYC).", "searches for saddles and their ends with a learned potential, and not DFT (93 atoms): 25 s on one shared H100.", "rev-vdW-DF2 force constants of an adsorbate by finite differences in our DFT code, 2 runs (93 atoms): 402 to 482 s each on 16 vCPUs (AMD EPYC)."]}